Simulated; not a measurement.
{"formula": "AgTeO3", "space_group": "P2_1/c", "property": "band gap", "method": {"name": "HSE06, without phonons or spin–orbit coupling, but for the values that name the coupling", "program": "dft", "known_error": "In our tests on 80 compounds of Cu or Ag, HSE06 missed the measured gap by 0.35 eV on average, and was usually too narrow."}, "notes": ["The change that spin–orbit coupling makes to the gap is from HSE06 made self-consistent with it.", "Coordinates of k are in the reciprocal axes of the conventional cell."], "structure": {"cell": {"a": 6.517, "b": 6.958, "c": 13.313, "beta": 90.75}, "sites": [["Ag", "4e", 0.0155, 0.1737, 0.4282], ["Ag", "4e", 0.032, 0.5516, 0.3104], ["Te", "4e", 0.365, 0.1573, 0.6432], ["Te", "4e", 0.494, 0.636, 0.5898], ["O", "4e", 0.0806, 0.1458, 0.6408], ["O", "4e", 0.3092, 0.1529, 0.8037], ["O", "4e", 0.3084, 0.6728, 0.1311], ["O", "4e", 0.3336, 0.0543, 0.1614], ["O", "4e", 0.3387, 0.1846, 0.4854], ["O", "4e", 0.3399, 0.5813, 0.4647]], "relaxed_in": "r²SCAN", "starting_structure": "a calculated one from the Materials Project"}, "values": {"band_gap_eV": 3.02, "gap_type": "indirect", "valence_top_at": "zone-boundary point k = (0, 0.5, 0)", "conduction_bottom_at": "Γ", "least_direct_gap_eV": 3.18, "least_direct_gap_at": "Γ", "band_gap_with_spin_orbit_eV": 3.0, "least_direct_gap_with_spin_orbit_eV": 3.15}, "ground_state": {"method": "r²SCAN", "program": "dft", "energy_above_hull_meV_per_atom": 0, "band_gap_eV": 2.02, "band_gap_with_spin_orbit_eV": 1.99, "magnetic_order": "none"}, "run_times": {"this_property": ["HSE06 single point with band energies (40 atoms, 18 k-points, bands at 7 k-points): 54 s on 32 vCPUs (AMD EPYC).", "HSE06 single point with band energies (40 atoms, 8 k-points, bands at 1 k-point): 31 s on 16 vCPUs (AMD EPYC).", "HSE06+SOC single point with band energies (40 atoms, 8 k-points, bands at 1 k-point): 3.0 min on 32 vCPUs (AMD EPYC).", "Together these used 2.2 vCPU-hours."]}}